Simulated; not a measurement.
{"formula": "EuMn(CO3)2", "space_group": "R-3", "property": "orbital make-up of the electronic states", "method": {"name": "r²SCAN+U (U = 1.7 eV on Mn), with Löwdin's projections of the states", "program": "our DFT code", "known_error": "In our tests on eleven compounds of Cr to Ni, VASP's U, which acts on other orbitals than our DFT code's, gave the d states 1 to 9 points more of the valence edge, in one made the lowest empty state another band's, and moved the d states' centre up by up to 0.4 eV and the anion's p down by up to 0.6 in the five where those were compared, while another choice of orbitals often changes a share by 10 to 60% of itself."}, "notes": ["Our DFT code projects the states on free atoms' orbitals, made orthogonal by Löwdin's method, and our own script averages over energy, so counts and shares are approximate.", "A shell's centre is the mean energy of the middle 80% of its filled states, over all its element's atoms, and its marks are the means around their 10% and 90% points. Its count includes its share of the bonds, so a formally empty shell has one too.", "Energies are from the valence-band top, and states are counted down to −12 eV. A shell may have gaps between its marks, so its centre is a mean and needn't be a level. Weight in a distant band can pull a mark far out, and the centre too.", "The U lowers the filled states of the shell that it acts on and raises the empty ones, so these figures depend on its size.", "The shares of the highest filled and the lowest empty state are means over any states that are degenerate with them. Those within 0.3 eV can differ, since a flatter band nearby can outweigh that state.", "The rest of the states lies in shells that aren't named, such as most elements' outer s, or in no orbital, as between the atoms. Most metals' empty p shells aren't projected on, so their neighbours' counts and shares take in part of that weight.", "The d shell of Eu is wide enough to take in part of the neighbours' states, so its weight in the filled states can be too high.", "These states are calculated without spin–orbit coupling, which would split Eu 4f.", "The remaining notes are on the crystal's structure and ground state.", "r²SCAN can make the volume of a compound of divalent Eu 5% too small.", "r²SCAN puts europium's filled 4f states too high, so the real gap may be much wider than r²SCAN's.", "r²SCAN+U can choose the wrong magnetic order, or give one to a crystal that really has none."], "caution": "Some of these results are doubtful; see the notes after them.", "values": {"filled_shells": {"Eu 5d": {"electrons_per_atom": 0.7, "centre_eV": -7.53, "lower_mark_eV": -10.8, "upper_mark_eV": -5.1}, "Eu 4f": {"electrons_per_atom": 7.0, "centre_eV": -0.07, "lower_mark_eV": -0.1, "upper_mark_eV": 0.0}, "Mn 3d": {"electrons_per_atom": 5.1, "centre_eV": -5.23, "lower_mark_eV": -7.6, "upper_mark_eV": -3.4}, "C 2p": {"electrons_per_atom": 1.4, "centre_eV": -10.26, "lower_mark_eV": -10.8, "upper_mark_eV": -9.1}, "O 2p": {"electrons_per_atom": 4.4, "centre_eV": -7.1, "lower_mark_eV": -10.6, "upper_mark_eV": -4.7}}, "shares_within_0.3_eV_of_the_valence_band_top_percent": {"Eu 4f": 99, "O 2p": 1}, "shares_within_0.3_eV_of_the_conduction_band_bottom_percent": {"C 2p": 34, "Mn 3d": 24, "O 2p": 18, "Eu 5d": 7, "Eu 4f": 2, "the rest": 15}, "shares_of_the_highest_filled_state_percent": {"Eu 4f": 99, "O 2p": 1}, "shares_of_the_lowest_empty_state_percent": {"Mn 3d": 34, "C 2p": 31, "O 2p": 13, "Eu 4f": 7, "the rest": 15}, "other_spins_edge_below_the_valence_band_top_eV": 3.32, "other_spins_edge_above_the_conduction_band_bottom_eV": 0.03, "top_and_bottom_have_opposite_spins": false}, "structure": {"cell": {"a": 4.988, "c": 16.859}, "sites": [["Eu", "3a", 0, 0, 0], ["Mn", "3b", 0, 0, 0.5], ["C", "6c", 0, 0, 0.2424], ["O", "18f", 0.044, 0.2772, 0.2437]], "relaxed_in": "r²SCAN+U (U = 1.7 eV on Mn)", "starting_structure": "a calculated one from the Open Quantum Materials Database"}, "ground_state": {"method": "r²SCAN+U", "program": "our DFT code", "energy_above_hull_meV_per_atom": 22, "magnetic_order": "ferrimagnetic", "kind_of_order_is_decided_in_this_method": false}, "notes_on_the_results": {"notes": ["What a shell has below the lowest energy that is counted, as in the 2s bands of N, O and F, is left out, so its count can be short. That limit may run through a band here, so the marks and centres of C 2p and O 2p may depend on it.", "The remaining notes are on the crystal's structure and ground state.", "The magnetic order is undecided, since the lowest states are too close to rank with confidence."]}, "run_times": {"this_property": ["Our DFT code, r²SCAN+U single point with density of states (10 atoms, 6×6×6 k-mesh, 13×13×13 k-mesh for the density of states, spin-polarised): 38 s on 16 vCPUs (Intel Xeon)."]}}